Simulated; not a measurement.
{"formula": "C12H11N3OS", "space_group": "P-1", "property": "relaxed structure and formation energy", "method": {"name": "r²SCAN+rVV10", "program": "dft", "known_error": "On molecular and organic crystals with hydrogen in our tests, none with a Hubbard U, it put 14 formation energies 0.1 eV per atom below their measured enthalpies, and made volumes 5% too small, on average. Its competing phases and elements may have used any of our builds. Put on one zero, their energies agreed within 0.13 meV per atom in nine of ten, but about one magnetic run in fifty ended in another state."}, "notes": ["The hull is built from a list of measured and predicted phases of these elements, in the same method. Most of those were relaxed by a learned potential and then loosely by DFT, which in a few left the potential's cell as it was.", "The formation energy leaves out zero-point energy, which matters with so much hydrogen, and in our tests those of compounds rich in N–H bonds lay 0.06 to 0.19 eV per atom below their measured enthalpies.", "The cohesive energy is relative to free atoms, and not to free molecules.", "An organic compound can lie far above the hull and still keep, since its bonds change only over high barriers.", "The groups are judged by their atoms' distances, and leave out bonds to metals.", "A label such as C1 counts that element's sites, in the structure's order.", "The formation energy is relative to graphite, H₂ molecules, O₂ molecules, N₂ molecules and orthorhombic S₈.", "Our list of phases has no other structure of this formula, so none was compared.", "In a crystal of molecules, the gap in r²SCAN+rVV10 was typically 35 to 45% narrower than by G₀W₀ in our tests."], "structure": {"cell": {"a": 5.892, "b": 9.55, "c": 10.694, "alpha": 68.41, "beta": 84.29, "gamma": 88.67}, "sites": [["C", "2i", -0.0097, 0.4989, 0.1815], ["C", "2i", 0.0598, 0.4136, 0.7439], ["C", "2i", 0.2272, 0.8656, 0.5794], ["C", "2i", 0.2067, 0.5497, 0.1099], ["C", "2i", 0.2329, 0.7832, 0.4962], ["C", "2i", 0.2403, 0.9711, 0.8176], ["C", "2i", 0.2743, 0.665, 0.146], ["C", "2i", 0.401, 0.3147, 0.4347], ["C", "2i", 0.4084, 0.8577, 0.6563], ["C", "2i", 0.4044, 0.2314, 0.3518], ["C", "2i", 0.4181, 0.6919, 0.4894], ["C", "2i", 0.4777, 0.7543, 0.1094], ["H", "2i", 0.1112, 0.5931, 0.8196], ["H", "2i", 0.0847, 0.937, 0.5853], ["H", "2i", 0.0945, 0.792, 0.4341], ["H", "2i", 0.2031, 0.4098, 0.6744], ["H", "2i", 0.1721, 0.0851, 0.9469], ["H", "2i", 0.2548, 0.385, 0.4386], ["H", "2i", 0.2626, 0.2351, 0.2934], ["H", "2i", 0.3011, 0.5073, 0.0399], ["H", "2i", 0.3939, 0.2691, 0.9611], ["H", "2i", 0.4206, 0.6287, 0.4234], ["H", "2i", 0.4359, 0.0038, 0.2641], ["O", "2i", 0.1105, 0.6879, 0.236], ["N", "2i", 0.2873, 0.0734, 0.8722], ["N", "2i", 0.4136, 0.9447, 0.7375], ["N", "2i", 0.4908, 0.1465, 0.8383], ["S", "2i", 0.0185, 0.1139, 0.1432]], "relaxed_in": "r²SCAN+rVV10", "before_relaxation": {"source": "a measured one from the Crystallography Open Database", "space_group": "P-1", "cell": {"a": 5.881, "b": 9.878, "c": 11.186, "alpha": 71.45, "beta": 83.18, "gamma": 88.95}, "sites": [["C", "2i", 0.0212, 0.4981, 0.1706], ["C", "2i", 0.0581, 0.4289, 0.7557], ["C", "2i", 0.2351, 0.8722, 0.5826], ["C", "2i", 0.2373, 0.5587, 0.105], ["C", "2i", 0.24, 0.7916, 0.5008], ["C", "2i", 0.248, 0.9684, 0.8215], ["C", "2i", 0.2737, 0.6682, 0.1486], ["C", "2i", 0.4079, 0.3116, 0.4303], ["C", "2i", 0.4102, 0.8591, 0.6588], ["C", "2i", 0.4109, 0.2317, 0.3474], ["C", "2i", 0.4183, 0.7005, 0.4942], ["C", "2i", 0.4735, 0.7597, 0.1106], ["H", "2i", 0.051, 0.5807, 0.8379], ["H", "2i", 0.1158, 0.9344, 0.5864], ["H", "2i", 0.1226, 0.799, 0.4503], ["H", "2i", 0.1983, 0.4462, 0.7048], ["H", "2i", 0.2008, 0.0786, 0.9365], ["H", "2i", 0.2883, 0.3733, 0.4348], ["H", "2i", 0.2936, 0.2395, 0.2968], ["H", "2i", 0.3318, 0.5294, 0.0455], ["H", "2i", 0.4165, 0.2503, 0.9528], ["H", "2i", 0.4215, 0.6472, 0.4389], ["H", "2i", 0.454, 0.0089, 0.2679], ["O", "2i", 0.0998, 0.6802, 0.2355], ["N", "2i", 0.2959, 0.0658, 0.8766], ["N", "2i", 0.4182, 0.947, 0.7383], ["N", "2i", 0.4977, 0.1451, 0.837], ["S", "2i", 0.0086, 0.1189, 0.1378]]}}, "values": {"formation_energy_eV_per_atom": -0.018, "energy_above_hull_meV_per_atom": 274, "cohesive_energy_eV_per_atom": 4.96, "band_gap_eV": 2.08, "gap_is_direct": false, "least_direct_gap_eV": 2.27, "density_g_per_cm3": 1.46, "volume_Å3_per_atom": 9.94, "magnetic_order": "none", "covalent_groups_of_non_metals_per_formula_unit": {"C12H11N3OS": 1}, "dimensions_of_bonding": 0, "is_polar": false, "nearest_neighbours_Å": {"H–N": 1.02, "C–H": 1.08, "C–N": 1.29, "C–C": 1.36, "C–O": 1.36, "C–S": 1.69}, "neighbours": {"C1, C3, C4, C5, C8, C10 and C11": "1 H at 1.08 to 1.09 Å and 2 C at 1.36 to 1.42 Å (C–C–C 106 to 120°)", "C2": "1 H at 1.08 Å, 1 O at 1.36 Å and 1 C at 1.36 Å (O–C–C 111°)", "C6": "2 N at 1.35 and 1.36 Å (115° apart) and 1 S at 1.69 Å", "C7": "1 O at 1.37 Å and 2 C at 1.37 and 1.42 Å", "C9": "2 C at 1.39 and 1.40 Å and 1 N at 1.41 Å", "C12": "1 H at 1.09 Å, 1 N at 1.29 Å and 1 C at 1.42 Å (N–C–C 121°)", "H1, H2, H3, H4, H6, H7, H8, H9 and H10": "1 C at 1.08 to 1.09 Å", "H5": "1 N at 1.03 Å, facing 1 S at 2.31 Å (N–H···S 162°)", "H11": "1 N at 1.02 Å, facing 1 S at 2.89 Å (N–H···S 133°), with 1 N to the side at 2.12 Å (N–H···N 107°)", "O": "2 C at 1.36 and 1.37 Å (107° apart)", "N1": "1 H at 1.03 Å, 1 N at 1.35 Å and 1 C at 1.36 Å (N–N–C 120°)", "N2": "1 H at 1.02 Å and 2 C at 1.35 and 1.41 Å (C–N–C 128°)", "N3": "1 C at 1.29 Å and 1 N at 1.35 Å (C–N–N 117°)", "S": "1 C at 1.69 Å"}, "lowest_mixture_of_other_formulas": [{"formula": "C", "share_of_atoms": 0.411}, {"formula": "(NH4)2S", "space_group": "Fm-3m", "share_of_atoms": 0.393, "formation_energy_eV_per_atom": -0.377, "structure_is_from": "OQMD"}, {"formula": "NH4CH2O2N", "space_group": "Ibam", "share_of_atoms": 0.196, "formation_energy_eV_per_atom": -0.731, "structure_is_from": "the Materials Project"}], "energy_above_that_mixture_meV_per_atom": 274}, "measured": ["Measured at an unlisted temperature: a = 5.881 Å, b = 9.878 Å, c = 11.186 Å, α = 71.45°, β = 83.18° and γ = 88.95° (Acta Crystallographica E, 2006; COD 2209535). The relaxed volume is 9.0% smaller. In the measured cell, the relaxed fractional coordinates put every atom but H within 0.23 Å of its measured place, and every H within 0.57 Å. A measured place of H is often rough, above all where it was found with X-rays, which hardly see H and put it too near the atom that it is bonded to."], "notes_on_the_results": {"notes": ["DFT reaches this structure both by itself and after a learned potential has taken the relaxation's first steps. No distortion of lower symmetry was looked for, except any that an order of spins or orbitals brings, so the crystal may be unstable against one.", "Its volume ends 9% smaller than in the measured structure from which it began. The calculation leaves out thermal and zero-point expansion.", "The strongest bonds, judged by their lengths, form separate C₁₂H₁₁ON₃S groups, and the shortest contact between those is H–H at 2.11 Å. Between atoms other than H it is O–N at 3.22 Å.", "No moments survive from a start with parallel spins.", "The band gap is indirect, from the zone-boundary point k = (0, 0, 0.5) to the zone-boundary point k = (0.5, 0, 0). The least direct gap lies at the zone-boundary point k = (0.5, 0, 0). Here k is in the reciprocal axes of the conventional cell."]}, "run_times": {"relaxation_and_ground_state": ["The learned potential PET-MAD, first guess at the structure, which DFT may not use (56 atoms): 22 s on 4 vCPUs (Intel Xeon).", "r²SCAN+rVV10 single point, 2 runs (56 atoms, 16 k-points, spin-polarised): 16 s each on 16 vCPUs (Intel Xeon).", "r²SCAN+rVV10 relaxation, 5 runs (56 atoms): from 10 s (12 k-points, 2 steps) to 65 s (16 k-points, 15 steps) on 16 vCPUs (Intel Xeon), summing to 3.1 min.", "r²SCAN+rVV10 single point with band energies, 2 runs (56 atoms, 16 k-points): 11 s (bands at 82 k-points) and 25 s (bands at 29 k-points) on 16 vCPUs.", "Together these used 69 vCPU-minutes."]}}